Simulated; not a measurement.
{"formula": "Ag3TeF7", "space_group": "Cmc2_1", "property": "relaxed structure and formation energy", "method": {"name": "r²SCAN", "program": "dft", "known_error": "On oxides and halides in our tests, it missed measured formation enthalpies by 0.07 eV per atom and volumes by 1% on average. Its competing phases and elements may have used any of our builds. Put on one zero, their energies agreed within 0.13 meV per atom in nine of ten, but about one magnetic run in fifty ended in another state."}, "notes": ["The values with spin–orbit coupling rest on a further run, with no atom moved. All the others leave it out.", "The hull is built from a list of measured and predicted phases of these elements, in the same method. Most of those were relaxed by a learned potential and then loosely by DFT, which in a few left the potential's cell as it was.", "In our tests the cohesive energies of 22 transition metals missed by 0.4 eV per atom on average, and a compound carries its elements' errors in proportion.", "A label such as Ag1 counts that element's sites, in the structure's order.", "The formation energy is relative to fcc Ag, trigonal Te and F₂ molecules.", "Our list of phases has no other structure of this formula, so none was compared.", "r²SCAN puts Cu's and Ag's filled d levels too high, so such a compound's gap is typically 1 to 2 eV too narrow, and can close."], "structure": {"cell": {"a": 7.532, "b": 10.508, "c": 9.1}, "sites": [["Ag", "4a", 0, 0.0319, 0], ["Ag", "8b", 0.2357, 0.2071, 0.2916], ["Te", "4a", 0, 0.4667, 0.0008], ["F", "4a", 0, 0.0818, 0.2601], ["F", "4a", 0, 0.2303, 0.8741], ["F", "4a", 0, 0.4489, 0.6862], ["F", "8b", 0.1817, 0.3974, 0.4641], ["F", "8b", 0.1952, 0.3739, 0.1042]], "relaxed_in": "r²SCAN", "before_relaxation": {"source": "a calculated one from the Alexandria database", "space_group": "Cmc2_1", "cell": {"a": 7.729, "b": 10.993, "c": 9.188}, "sites": [["Ag", "4a", 0, 0.0421, 0], ["Ag", "8b", 0.2323, 0.2132, 0.2977], ["Te", "4a", 0, 0.4629, 0.0036], ["F", "4a", 0, 0.0901, 0.2685], ["F", "4a", 0, 0.2409, 0.8813], ["F", "4a", 0, 0.4512, 0.6875], ["F", "8b", 0.1839, 0.4082, 0.4598], ["F", "8b", 0.1926, 0.3722, 0.1061]]}}, "values": {"formation_energy_eV_per_atom": -1.609, "energy_above_hull_meV_per_atom": 61, "cohesive_energy_eV_per_atom": 3.16, "band_gap_eV": 2.47, "gap_is_direct": false, "least_direct_gap_eV": 2.56, "density_g_per_cm3": 5.39, "volume_Å3_per_atom": 16.37, "magnetic_order": "none", "formation_energy_with_spin_orbit_eV_per_atom": -1.599, "band_gap_with_spin_orbit_eV": 2.4, "least_direct_gap_with_spin_orbit_eV": 2.43, "dimensions_of_bonding": 3, "is_polar": true, "nearest_neighbours_Å": {"Te–F": 1.91, "Ag–F": 2.23}, "neighbours": {"Ag1 and Ag2": "5 F at 2.23 to 2.75 Å [more F from 2.99 Å]", "Te": "5 F (1 at 1.91, 2 at 2.00 and 2 at 2.01 Å)", "F1": "4 Ag (2 at 2.23, 1 at 2.42 and 1 at 2.49 Å)", "F2": "3 Ag (2 at 2.23 and 1 at 2.38 Å)", "F3 and F4": "1 Te at 1.91 to 2.01 Å and 2 Ag at 2.53 to 2.75 Å", "F5": "1 Te at 2.00 Å and 1 Ag at 2.46 Å (Te–F–Ag 140°)"}, "shortest_distances_of_other_pairs_Å": {"Ag–Ag": 3.55}, "lowest_mixture_of_other_formulas": [{"formula": "AgTeF5", "space_group": "Pnma", "share_of_atoms": 0.636, "formation_energy_eV_per_atom": -1.963, "structure_is_by_analogy": true}, {"formula": "AgF", "space_group": "P6_3/mmc", "share_of_atoms": 0.364, "formation_energy_eV_per_atom": -1.159, "structure_is_from": "our own calculations"}], "energy_above_that_mixture_meV_per_atom": 61}, "notes_on_the_results": {"notes": ["DFT reaches this structure both by itself and after a learned potential has taken the relaxation's first steps. No distortion of lower symmetry was looked for, except any that an order of spins or orbitals brings, so the crystal may be unstable against one.", "Through its 5 F, Ag1 shares edges with 2 Ag, and corners with 6 Ag (Ag–F–Ag 100 to 139°) and 2 Te. Through its 5 F, Ag2 shares edges with 2 Ag, and corners with 3 Ag (Ag–F–Ag 100 to 106°) and 3 Te. Through its 5 F, Te shares corners with 8 Ag.", "The AgF in the mixture lies 20 meV per atom below a measured form, which is in space group Fm-3m (COD 9008598).", "No moments survive from a start with parallel spins.", "The band gap is indirect, from the zone-boundary point k = (0.5, 0.5, 0) to Γ. The least direct gap lies at a point near k = (0.25, 0.11, 0). Here k is in the reciprocal axes of the conventional cell."]}, "run_times": {"relaxation_and_ground_state": ["The learned potential PET-MAD, first guess at the structure, which DFT may not use (22 atoms): 14 s on 4 vCPUs (Intel Xeon).", "r²SCAN single point, 3 runs (22 atoms): from 18 s (3×3×3 k-mesh) to 44 s (32 k-points, spin-polarised) on 4 vCPUs (AMD EPYC), summing to 1.7 min.", "r²SCAN relaxation, 4 runs (22 atoms): from 16 s (3×3×3 k-mesh, 5 steps) to 28 s (32 k-points, 11 steps) on 16 vCPUs (AMD EPYC), summing to 90 s.", "r²SCAN single point with band energies, 2 runs (22 atoms, 32 k-points): 17 s (bands at 28 k-points) and 26 s (bands at 55 k-points) on 16 vCPUs (AMD EPYC).", "r²SCAN+SOC single point with band energies (22 atoms, 3×3×3 k-mesh, bands at 13 k-points): 43 s on 16 vCPUs (AMD EPYC).", "Together these used 55 vCPU-minutes."]}}